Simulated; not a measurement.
{"formula": "Ni3B7O13I", "space_group": "F-43c", "property": "lattice thermal conductivity", "of": {"temperature_K": 600}, "method": {"name": "the phonons' Boltzmann equation with three-phonon, four-phonon and isotope scattering but none by spins, and wave-like tunnelling between branches, on forces from r²SCAN+U", "program": "The DFT code, phono3py 4.13 and FourPhonon 1.3, with our own scripts for the force constants", "known_error": "In our tests near 300 K, some in PBEsol, crystals that were too anharmonic for this method or had imaginary modes came out at 0.3 to 4 times the measured value."}, "notes": ["The crystal is taken as perfectly ordered, and any mixing of its elements on one kind of site, as in a solid solution, would usually lower the conductivity, and greatly if their masses differ widely.", "Wavevectors q are in the reciprocal axes of the conventional cell.", "The values leave out spin–orbit coupling.", "The remaining notes are on the crystal's structure and ground state.", "In our tests on oxides of divalent Mn or Ni, the gap in r²SCAN with a U was mostly too narrow, by up to 1.8 eV.", "With spin–orbit coupling a gap in r²SCAN+U is usually too narrow, so it needn't be nearer the real one than the gap without.", "r²SCAN+U can choose the wrong magnetic order, or give one to a crystal that really has none."], "caution": "Some of these results are doubtful; see the notes after them.", "values": {"conductivity_W_per_m_K": null}, "structure": {"cell": {"a": 12.051}, "sites": [["Ni", "24c", 0, 0.25, 0.25], ["B", "24d", 0.25, 0, 0], ["B", "32e", 0.0801, 0.0801, 0.0801], ["O", "8a", 0, 0, 0], ["O", "96h", 0.0183, 0.0977, 0.1799], ["I", "8b", 0.25, 0.25, 0.25]], "relaxed_in": "r²SCAN+U (U = 2.4 eV on Ni)", "starting_structure": "a calculated one from the Materials Project"}, "ground_state": {"method": "r²SCAN+U", "program": "dft", "energy_above_hull_meV_per_atom": 0, "magnetic_order": "antiferromagnetic"}, "notes_on_the_results": {"notes": ["Those differ slightly, which adds to the error of any difference between the runs, and can by itself fail a check.", "The conductivity isn't settled, since at 600 K the calculated widths of its phonons are on average 8.5% of their frequencies, and we trust this perturbation theory only up to 8%. The fitted force constants give no imaginary phonon.", "The solution itself came to 2.12 W/(m K), as a mean over directions. That and the figures below may be far off, and count as no values. In our tests, crystals that were too anharmonic mostly came out at 0.4 to 0.9 times their measured conductivities, but CuI at 4 times. The force constants were fitted to the forces in 30 randomly displaced supercells, with Born charges found by perturbation theory with PBEsol+U, on the crystal as relaxed in that, with a U of 6.2 eV on Ni.", "The forces are those of the antiferromagnetic state that was calculated, at 0 K. Its spins or orbitals then have less symmetry than the crystal, so the fit averages the force constants over their domains, and misses the harmonic forces by 0.7%. Heat that the spins carry is left out, and so is their scattering of phonons. That scattering would lower the lattice's part, above all where the spins are disordered. In our test at 300 K, MnF₂, MnO and MnTe, and NiO and Fe₂O₃ with a U, came out at 0.7 to 1.4 times their measured conductivities, but Cr₂O₃ at 3.4 times.", "The heat capacity is 3.69 MJ/(m³ K). In displacements as large as classical thermal motion's, the cubic forces are 14% of the harmonic ones. The strongest bonds set that figure, which says little of a loosely held atom. Over all the modes, most of which carry little heat, the phonons' widths are on average 8.5% of their frequencies. Four-phonon collisions make 13% of the scattering of those that carry the heat.", "Half of the heat is carried by phonons below 230 cm⁻¹, and nine tenths below 909, in a spectrum that reaches 1261. Half is carried by free paths of over 0.85 nm, in modes that hold 7.5% of the heat capacity. Half is carried by phonons that are faster than 2.3 km/s, and half by those that live longer than 0.40 ps. These medians follow whichever modes still carry the heat, so more scattering can raise them.", "By frequency, in steps of 200 cm⁻¹ from zero, the shares of the heat are 42, 21, 8, 12, 11 and 5%, with 1% above 1200. By branch, counted from the lowest at each wavevector, the first 6 carry 1, 1, 3, 2, 2 and 0%, and the other 138 together 91%.", "These are the 8 modes with the largest shares of the heat on this mesh of 125 wavevectors, each with its number of equivalent wavevectors, its frequency, speed and lifetime, and their joint share: branch 20 at q = (4/5, 2/5, 0), ×24, 191 cm⁻¹, 3.1 km/s, 1.1 ps, 2.4%; branch 21 at q = (4/5, 2/5, 0), ×24, 217 cm⁻¹, 3.9 km/s, 0.50 ps, 1.9%; branch 15 at q = (2/5, 2/5, 0), ×12, 159 cm⁻¹, 5.9 km/s, 0.44 ps, 1.8%; branch 13 at q = (3/5, 1/5, 1/5), ×24, 130 cm⁻¹, 3.1 km/s, 0.79 ps, 1.8%; branch 14 at q = (4/5, 2/5, 0), ×24, 152 cm⁻¹, 3.7 km/s, 0.50 ps, 1.7%; branch 14 at q = (2/5, 0, 0), ×6, 142 cm⁻¹, 5.7 km/s, 0.82 ps, 1.6%; branch 14 at q = (3/5, 3/5, 1/5), ×24, 149 cm⁻¹, 2.9 km/s, 0.79 ps, 1.6%; branch 21 at q = (3/5, 3/5, 1/5), ×24, 207 cm⁻¹, 4.1 km/s, 0.36 ps, 1.5%. The modes nearest Γ also stand for the longer waves that the mesh misses, so their shares, and those of the lowest frequencies, depend on the mesh.", "It would be 9% higher without four-phonon scattering, 1% higher with one isotope of each element, and the same by relaxation times, which treat every collision as resisting the flow. Tunnelling between modes gives 60% of it, or 1.3 W/(m K), which is left out of the shares of the heat above. In grains of 100 nm, whose walls scatter every phonon, it is 2.11 W/(m K), or 100% as much. That includes 1.3 W/(m K) of tunnelling, which was calculated again with the walls' scattering added to the modes' widths. Of the heat in those grains, tunnelling aside, half is carried below 238 cm⁻¹ and nine tenths below 910, and the lowest three branches carry 4%. Tunnelling isn't calculated again for the mean values without four-phonon scattering and with one isotope of each element, but is held at 1.3 W/(m K).", "By the fitted force constants, the lowest optical mode at Γ is 42 cm⁻¹, with 64% of its kinetic energy on Ni and 35% on I; and the lowest mode of the waves that double the cell, at X, is 41 cm⁻¹, moving the atoms mostly across the wavevector, with 56% of its kinetic energy on Ni and 40% on I. A mode can be low because its atoms are heavy, so these shares needn't show which atom is held most loosely.", "At 600 K its phonons are strongly damped. Heat then also shifts their frequencies, which is left out, and can change the value by a third or more.", "A separate calculation of its harmonic spectrum, by frozen waves, found no imaginary mode at its own wavevectors.", "The remaining notes are on the crystal's structure and ground state.", "The ground state's band edges weren't searched for again with spin–orbit coupling, so its gap with that may be too wide."]}, "run_times": {"this_property": ["Drawing of randomly displaced supercells: 4 s on 4 vCPUs (AMD EPYC).", "r²SCAN+U single point, 34 runs (spin-polarised): from 29 s (144 atoms, 2 k-points) to 2.9 min (240 atoms, 4 k-points) on 16 vCPUs (AMD EPYC), summing to 46 min.", "PBEsol+U single point, 3 runs (48 atoms, spin-polarised): from 11 s (3×3×3 k-mesh) to 48 s (5×5×5 k-mesh) on 16 vCPUs (AMD EPYC), summing to 74 s.", "PBEsol+U search for the lowest filling of the orbitals (48 atoms, 2×2×2 k-mesh, spin-polarised, light settings): 2.0 min on 16 vCPUs (AMD EPYC).", "PBEsol+U single point, 2 runs (48 atoms, 3×3×3 k-mesh, spin-polarised): 6.2 to 6.6 min each on 16 vCPUs (AMD EPYC).", "PBEsol+U relaxation (48 atoms, 3×3×3 k-mesh, spin-polarised, 6 steps): 24 s on 16 vCPUs (AMD EPYC).", "PBEsol+U single point with band energies, 4 runs (48 atoms, 5×5×5 k-mesh, spin-polarised): from 49 s (bands at 15 k-points) to 1.9 min (bands at 60 k-points) on 16 vCPUs (AMD EPYC), summing to 5.5 min.", "PBEsol+U DFPT permittivity and Born charges with their ground state (48 atoms, 4×4×4 k-mesh, further k-points of its own for the field's response, spin-polarised): 6.1 min on 16 vCPUs (AMD EPYC).", "phono3py and FourPhonon, phonon Boltzmann transport with three-phonon scattering and randomly sampled four-phonon processes, after a fit of force constants to given forces (48 atoms, 125 three-phonon q-points): 3.9 min on 16 vCPUs (AMD EPYC).", "Together these used 21 vCPU-hours."]}}